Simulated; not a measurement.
{"formula": "CaAgSF", "space_group": "P4/nmm", "property": "Bader charges", "method": {"name": "r²SCAN, with Bader's analysis of the density", "program": "our DFT code", "known_error": "In our tests on over 100 crystals, our DFT code's and VASP's mean charges of an element differed by 0.01 e in the median, and by about 0.3 e at most, in perchlorates, where our DFT code's match a calculation with all the electrons."}, "notes": ["A Bader charge is not an oxidation state: in a salt it's usually smaller, and in an alloy it also counts how the atoms share the space.", "Our own script averages the atoms' charges, and gives any maximum of the density on a bond between two like atoms of a non-metal or metalloid to those atoms.", "The remaining notes are on the crystal's structure and ground state.", "r²SCAN puts Cu's and Ag's filled d levels too high, so such a compound's gap is typically 0.6 to 1.1 eV too narrow, and can close."], "values": {"mean_charges_e": {"Ag": 0.3, "Ca": 1.64, "S": -1.08, "F": -0.86}, "mean_basin_volumes_Å3": {"Ag": 17.6, "Ca": 12.5, "S": 25.4, "F": 12.9}}, "structure": {"origin_choice": 2, "cell": {"a": 3.913, "c": 8.941}, "sites": [["Ag", "2a", 0.75, 0.25, 0], ["Ca", "2c", 0.25, 0.25, 0.3554], ["S", "2c", 0.25, 0.25, 0.7931], ["F", "2b", 0.75, 0.25, 0.5]], "relaxed_in": "r²SCAN", "starting_structure": "a calculated one from the Alexandria database"}, "ground_state": {"method": "r²SCAN", "program": "our DFT code", "energy_above_hull_meV_per_atom": 39, "magnetic_order": "none"}, "run_times": {"this_property": ["Our DFT code, r²SCAN single point with Bader charges (8 atoms, 294 k-points): 10 s on 4 vCPUs (AMD EPYC)."]}}